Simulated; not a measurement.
{"formula": "Rh5Ir", "space_group": "C2/m", "property": "plasma frequency and Fermi velocity", "method": {"name": "r²SCAN", "program": "The DFT code and BoltzTraP2 26.3.1", "known_error": "In our tests on 28 metals, its plasma frequencies missed the measured ones by 13% in the median and were mostly too high, most of all in the magnets Fe and FeSn, at 1.7 and 2.6 times the measured."}, "notes": ["BoltzTraP2 interpolated the bands from 13720 irreducible k-points. The sums over the Fermi surface are at 300 K, without spin–orbit coupling. The plasma frequency is Drude's, unscreened. All electrons are taken to have one mean free path λ, which isn't calculated. Correlations that make electrons heavier are left out."], "values": {"plasma_frequency_eV": 8.46, "rms_fermi_velocity_1e5_m_per_s": 5.65, "resistivity_times_mean_free_path_1e-16_ohm_m2": 4.12, "lowest_plasma_frequency_eV": 8.27, "highest_plasma_frequency_eV": 8.64, "resistivity_times_mean_free_path_along_best_axis_1e-16_ohm_m2": 3.99, "resistivity_times_mean_free_path_along_worst_axis_1e-16_ohm_m2": 4.26}, "structure": {"cell": {"a": 8.513, "b": 3.806, "c": 5.383, "beta": 108.44}, "sites": [["Rh", "2a", 0, 0, 0], ["Rh", "4i", 0.3332, 0, 0.6658], ["Rh", "4i", 0.3353, 0, 0.1683], ["Ir", "2c", 0, 0, 0.5]], "relaxed_in": "r²SCAN", "starting_structure": "a calculated one from the Alexandria database"}, "ground_state": {"method": "r²SCAN", "program": "dft", "energy_above_hull_meV_per_atom": 2, "magnetic_order": "none"}, "notes_on_the_results": {"notes": ["The plasma frequency is 8.64 eV at 12° from [10−1], 8.46 at 14° from [101] and 8.27 along b, with a root mean square of 8.46. On their own k-mesh, these sums have 1.18 states per eV and atom at the Fermi level.", "The resistivity times λ is 3.99 × 10⁻¹⁶ Ω m² at 12° from [10−1], 4.12 at 15° from [101] and 4.26 along b, with a harmonic mean of 4.12."]}, "run_times": {"this_property": ["r²SCAN single point with band energies (6 atoms, 540 k-points, bands at 262 k-points): 21 s on 4 vCPUs (AMD EPYC).", "r²SCAN single point with band energies, 22 runs (6 atoms, 540 k-points): from 8 s (bands at 1,248 k-points) to 18 s (bands at 1,247 k-points) on 16 vCPUs (AMD EPYC), summing to 4.8 min.", "BoltzTraP2, band interpolation and Boltzmann transport, 3 runs (6 atoms, 10 bands): from 10 s (262 irreducible k-points) to 29 s (1,829 irreducible k-points) on 4 vCPUs (AMD EPYC), summing to 54 s.", "BoltzTraP2, band interpolation and Boltzmann transport, 2 runs (6 atoms, 10 bands): 2.5 min (4,730 irreducible k-points) and 11 min (13,720 irreducible k-points) on 32 vCPUs (AMD EPYC).", "Together these used 8.8 vCPU-hours."]}}